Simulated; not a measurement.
{"formula": "WMoSe3S", "space_group": "P3m1", "property": "band gap", "method": {"name": "HSE06, without phonons or spin–orbit coupling, but for the values that name the coupling", "program": "dft", "known_error": "In our tests on 27 semiconductors to which it gave under 1 eV, HSE06 missed the measured gap by 0.2 eV on average."}, "notes": ["The change that spin–orbit coupling makes to the gap is from HSE06 made self-consistent with it.", "In our tests on 16 gaps under 4 eV, HSE06 with the coupling was 0.2 eV narrower than measured on average, and it can be 1 eV narrower in an ionic crystal."], "caution": "The crystal's structure or ground state is in some doubt; see the notes after the results.", "structure": {"cell": {"a": 3.269, "c": 25.915}, "sites": [["W", "1a", 0, 0, 0], ["W", "1b", "1/3", "2/3", 0.2548], ["Mo", "1a", 0, 0, 0.5003], ["Mo", "1b", "1/3", "2/3", 0.7456], ["Se", "1a", 0, 0, 0.1901], ["Se", "1a", 0, 0, 0.3195], ["Se", "1a", 0, 0, 0.6812], ["Se", "1a", 0, 0, 0.8101], ["Se", "1b", "1/3", "2/3", 0.0647], ["Se", "1b", "1/3", "2/3", 0.9353], ["S", "1b", "1/3", "2/3", 0.4414], ["S", "1b", "1/3", "2/3", 0.5593]], "relaxed_in": "r²SCAN+rVV10", "starting_structure": "a calculated one from the Alexandria database"}, "values": {"band_gap_eV": 0.62, "gap_type": "indirect", "valence_top_at": "Γ", "conduction_bottom_at": "K", "least_direct_gap_eV": 0.71, "least_direct_gap_at": "K", "band_gap_with_spin_orbit_eV": 0.46, "gap_type_with_spin_orbit": "direct, or nearly so", "least_direct_gap_with_spin_orbit_eV": 0.46}, "ground_state": {"method": "r²SCAN+rVV10", "program": "dft", "energy_above_hull_meV_per_atom": 26, "band_gap_eV": 0.36, "band_gap_with_spin_orbit_eV": 0.3, "magnetic_order": "none"}, "notes_on_the_results": {"notes": ["The remaining notes are on the crystal's structure and ground state.", "The crystal's relaxation moved far from the starting structure."]}, "run_times": {"this_property": ["HSE06 single point with band energies, 2 runs (12 atoms): 16 s (25 k-points, bands at 1 k-point) and 77 s (144 k-points, bands at 2 k-points) on 16 vCPUs (AMD EPYC).", "HSE06 single point (12 atoms, 144 k-points): 41 s on 16 vCPUs (AMD EPYC).", "HSE06+SOC single point with band energies (12 atoms, 25 k-points, bands at 1 k-point): 80 s on 32 vCPUs (AMD EPYC).", "Together these used 78 vCPU-minutes."]}}